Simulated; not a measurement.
{"series": "Permittivity and gap: rutile TiO₂ with 1 Si for Ti in 8 formula units, as a (110) film under biaxial strain", "what_changes": "the strain", "about": "These values are gathered from the members' own records, and the series may have further members that aren't given here. A pair of members is compared in the methods that have both. The methods disagree on it if two put it in opposite orders, each by more than any stated margin, and it's otherwise too close to tell if one is within that margin. Signs are counted likewise. A percentage is null where the mean size is within the margin. Agreement between methods doesn't show that they're right.", "quantities": [{"quantity": "1000 over the static permittivity normal to the film", "methods_and_checks": ["DFT in VASP at 0 K, in small ordered cells, from structures that the learned potential PET-MAD proposed. Each functional has its own relaxations. A ferroelectric cell's permittivity is that of one frozen domain. So a dopant or strain that makes it more polar can lower it here, and yet raise it at room temperature, by bringing the Curie point nearer. No such permittivity has a check against measurements. Of the checks against measurements that bear on such cells, r²SCAN+rVV10 passed 1 and missed 4, as the members' records say. It missed the check of changes with doping and alloying. A doped cell is one arrangement in one shape of cell, either of which can decide the sign of a change. Undoped rutile TiO₂ is much too soft here. Its permittivity in r²SCAN+rVV10 is about 270 along a and 440 along c, against a measured 90 and 167 at room temperature, and 115 and 251 at 4 K (Samara and Peercy). So it probably turns polar too readily with strain or dopants. In PBEsol even the stress-free crystal distorts, by its vibration at (½, ½, ¼), which the real one doesn't."], "members": [{"member": "−2%", "note": "Its own record lists a doubt.", "r²SCAN+rVV10": 15.1, "PBEsol": 15.6, "LDA": 16.9}, {"member": "0%", "note": "Its own record lists a doubt.", "r²SCAN+rVV10": 12.8, "PBEsol": 13.0, "LDA": 12.9}, {"member": "+2%", "note": "By formal charges, its ions' shifts give a polarisation in µC/cm² of 1.4 in r²SCAN+rVV10, 3.5 in PBEsol and 6.7 in the LDA. Its own record lists a doubt.", "r²SCAN+rVV10": 10.0, "PBEsol": 11.6, "LDA": 5.0}], "agreement": {"margin": 0.4, "all methods": {"on_each_member's_sign": {"agree": 3, "disagree": 0}, "on_each_pair's_order": {"agree": 3, "disagree": 0}}, "PBEsol against r²SCAN+rVV10": {"on_each_member's_sign": {"agree": 3, "disagree": 0}, "on_each_pair's_order": {"agree": 3, "disagree": 0}, "mean_difference": 0.767, "mean_absolute_difference_as_percent_of_the_mean_size": 6.1, "mean_absolute_difference_in_changes_between_members_as_percent_of_their_mean_size": 27.5}, "LDA against r²SCAN+rVV10": {"on_each_member's_sign": {"agree": 3, "disagree": 0}, "on_each_pair's_order": {"agree": 3, "disagree": 0}, "mean_difference": -1.03, "mean_absolute_difference_as_percent_of_the_mean_size": 18.2, "mean_absolute_difference_in_changes_between_members_as_percent_of_their_mean_size": 133.3}}}, {"quantity": "1000 over the mean static permittivity", "methods_and_checks": ["DFT in VASP at 0 K, in small ordered cells, from structures that the learned potential PET-MAD proposed. Each functional has its own relaxations. A ferroelectric cell's permittivity is that of one frozen domain. So a dopant or strain that makes it more polar can lower it here, and yet raise it at room temperature, by bringing the Curie point nearer. No such permittivity has a check against measurements. Of the checks against measurements that bear on such cells, r²SCAN+rVV10 passed 1 and missed 4, as the members' records say. It missed the check of changes with doping and alloying. A doped cell is one arrangement in one shape of cell, either of which can decide the sign of a change. Undoped rutile TiO₂ is much too soft here. Its permittivity in r²SCAN+rVV10 is about 270 along a and 440 along c, against a measured 90 and 167 at room temperature, and 115 and 251 at 4 K (Samara and Peercy). So it probably turns polar too readily with strain or dopants. In PBEsol even the stress-free crystal distorts, by its vibration at (½, ½, ¼), which the real one doesn't."], "members": [{"member": "−2%", "note": "Its own record lists a doubt.", "r²SCAN+rVV10": 18.7, "PBEsol": 18.3, "LDA": 19.4}, {"member": "0%", "note": "Its own record lists a doubt.", "r²SCAN+rVV10": 10.4, "PBEsol": 9.2, "LDA": 10.6}, {"member": "+2%", "note": "By formal charges, its ions' shifts give a polarisation in µC/cm² of 1.4 in r²SCAN+rVV10, 3.5 in PBEsol and 6.7 in the LDA. Its own record lists a doubt.", "r²SCAN+rVV10": 5.5, "PBEsol": 4.8, "LDA": 4.6}], "agreement": {"margin": 0.4, "all methods": {"on_each_member's_sign": {"agree": 3, "disagree": 0}, "on_each_pair's_order": {"agree": 3, "disagree": 0}}, "PBEsol against r²SCAN+rVV10": {"on_each_member's_sign": {"agree": 3, "disagree": 0}, "on_each_pair's_order": {"agree": 3, "disagree": 0}, "mean_difference": -0.767, "mean_absolute_difference_as_percent_of_the_mean_size": 6.6, "mean_absolute_difference_in_changes_between_members_as_percent_of_their_mean_size": 6.1}, "LDA against r²SCAN+rVV10": {"on_each_member's_sign": {"agree": 3, "disagree": 0}, "on_each_pair's_order": {"agree": 3, "disagree": 0}, "mean_difference": 0.0, "mean_absolute_difference_as_percent_of_the_mean_size": 5.2, "mean_absolute_difference_in_changes_between_members_as_percent_of_their_mean_size": 12.1}}}, {"quantity": "the permittivity between fields of ±1 MV/cm normal to the film", "methods_and_checks": ["DFT in VASP at 0 K, in small ordered cells, from structures that the learned potential PET-MAD proposed. Each functional has its own relaxations. Of the checks against measurements that bear on such cells, r²SCAN+rVV10 passed none and missed 1, as the members' records say. A doped cell is one arrangement in one shape of cell, either of which can decide the sign of a change."], "members": [{"member": "−2%", "note": "Its own record lists a doubt.", "r²SCAN+rVV10": 66.3, "PBEsol": 64.4, "LDA": 59.5}, {"member": "0%", "note": "Its own record lists a doubt.", "r²SCAN+rVV10": 80.3, "PBEsol": 76.7, "LDA": 81.3}, {"member": "+2%", "note": "The field switches it in every functional. Its own record lists a doubt.", "r²SCAN+rVV10": 199.0, "PBEsol": 218.0, "LDA": 183.0}], "agreement": {"margin": 5.5, "all methods": {"on_each_member's_sign": {"agree": 3, "disagree": 0}, "on_each_pair's_order": {"agree": 3, "disagree": 0}}, "PBEsol against r²SCAN+rVV10": {"on_each_member's_sign": {"agree": 3, "disagree": 0}, "on_each_pair's_order": {"agree": 3, "disagree": 0}, "mean_difference": 4.5, "mean_absolute_difference_as_percent_of_the_mean_size": 7.1, "mean_absolute_difference_in_changes_between_members_as_percent_of_their_mean_size": 17.0}, "LDA against r²SCAN+rVV10": {"on_each_member's_sign": {"agree": 3, "disagree": 0}, "on_each_pair's_order": {"agree": 3, "disagree": 0}, "mean_difference": -7.27, "mean_absolute_difference_as_percent_of_the_mean_size": 6.9, "mean_absolute_difference_in_changes_between_members_as_percent_of_their_mean_size": 12.8}}}, {"quantity": "the gap, in eV", "methods_and_checks": ["DFT in VASP at 0 K, in small ordered cells, from structures that the learned potential PET-MAD proposed. Each functional has its own relaxations, but for the hybrids and any G₀W₀, which are on the r²SCAN+rVV10 structures. Of the checks against measurements that bear on such cells, HSE06 passed 1 and missed none, as the members' records say. A doped cell is one arrangement in one shape of cell, either of which can decide the sign of a change."], "members": [{"member": "−2%", "note": "Its own record lists a doubt.", "r²SCAN+rVV10": 2.28, "PBEsol": 1.9, "LDA": 1.85, "HSE06": 3.5, "dielectric-dependent hybrid": 3.27}, {"member": "0%", "note": "Its own record lists a doubt.", "r²SCAN+rVV10": 2.22, "PBEsol": 1.86, "LDA": 1.81, "HSE06": 3.43, "dielectric-dependent hybrid": 3.14}, {"member": "+2%", "note": "Its own record lists a doubt.", "r²SCAN+rVV10": 2.2, "PBEsol": 1.87, "LDA": 1.8, "HSE06": 3.42, "dielectric-dependent hybrid": 3.12}], "agreement": {"margin": 0.02, "all methods": {"on_each_member's_sign": {"agree": 3, "disagree": 0}, "on_each_pair's_order": {"agree": 2, "disagree": 0, "too_close_to_tell": 1}}, "PBEsol against r²SCAN+rVV10": {"on_each_member's_sign": {"agree": 3, "disagree": 0}, "on_each_pair's_order": {"agree": 2, "disagree": 0, "too_close_to_tell": 1}, "mean_difference": -0.357, "mean_absolute_difference_as_percent_of_the_mean_size": 16.0, "mean_absolute_difference_in_changes_between_members_as_percent_of_their_mean_size": 62.5}, "LDA against r²SCAN+rVV10": {"on_each_member's_sign": {"agree": 3, "disagree": 0}, "on_each_pair's_order": {"agree": 2, "disagree": 0, "too_close_to_tell": 1}, "mean_difference": -0.413, "mean_absolute_difference_as_percent_of_the_mean_size": 18.5, "mean_absolute_difference_in_changes_between_members_as_percent_of_their_mean_size": 37.5}, "HSE06 against r²SCAN+rVV10": {"on_each_member's_sign": {"agree": 3, "disagree": 0}, "on_each_pair's_order": {"agree": 2, "disagree": 0, "too_close_to_tell": 1}, "mean_difference": 1.22, "mean_absolute_difference_as_percent_of_the_mean_size": 54.5, "mean_absolute_difference_in_changes_between_members_as_percent_of_their_mean_size": 12.5}, "dielectric-dependent hybrid against r²SCAN+rVV10": {"on_each_member's_sign": {"agree": 3, "disagree": 0}, "on_each_pair's_order": {"agree": 2, "disagree": 0, "too_close_to_tell": 1}, "mean_difference": 0.943, "mean_absolute_difference_as_percent_of_the_mean_size": 42.2, "mean_absolute_difference_in_changes_between_members_as_percent_of_their_mean_size": 87.5}}}]}